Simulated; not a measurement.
{"series": "The ions of Zr(NMe2)3X, in the gas", "what_changes": "the ligand X", "about": "These values are gathered from the members' own records, and the series may have further members that aren't given here. A pair of members is compared in the methods that have both. The methods disagree on it if two put it in opposite orders, each by more than any stated margin, and it's otherwise too close to tell if one is within that margin. Signs are counted likewise. A percentage is null where the mean size is within the margin. Agreement between methods doesn't show that they're right.", "quantities": [{"quantity": "the vertical ionisation energy, in eV", "methods_and_checks": ["Single points in PySCF, in a triple-zeta basis with diffuse functions (quadruple zeta for CCSD(T)), on ωB97X-D3(BJ) structures, with a shared spin–orbit shift and, unless the value is vertical, zero-point energy. A member may never have been made. The check that follows covers only the members that are marked as within it. On 24 measured vertical ionisation energies of transition metals' compounds (d⁰ and d¹⁰ halides and oxides, metallocenes and two carbonyls), ωB97M-V is off by a mean of 0.22 eV (2.3%), which passes the limit of 5% that was set beforehand, as do its trends."], "members": [{"member": "ZrCp(NMe2)3 (X = Cp)", "ωB97M-V": 7.15, "PBE0-D3(BJ)": 6.77, "r²SCAN-D4": 6.54, "B2GP-PLYP-D3(BJ)": 7.07}, {"member": "Zr(vinyl)(NMe2)3 (X = vinyl, vinyl)", "ωB97M-V": 7.89, "PBE0-D3(BJ)": 7.37, "r²SCAN-D4": 7.01, "B2GP-PLYP-D3(BJ)": 7.86}, {"member": "Zr(SiH3)(NMe2)3 (X = SiH3, silyl)", "ωB97M-V": 8.01, "PBE0-D3(BJ)": 7.55, "r²SCAN-D4": 7.22, "B2GP-PLYP-D3(BJ)": 7.77}, {"member": "Zr(GeH3)(NMe2)3 (X = GeH3, germyl)", "ωB97M-V": 8.01, "PBE0-D3(BJ)": 7.59, "r²SCAN-D4": 7.26, "B2GP-PLYP-D3(BJ)": 7.87}, {"member": "Zr(NCO)(NMe2)3 (X = NCO, isocyanato)", "ωB97M-V": 8.2, "PBE0-D3(BJ)": 7.83, "r²SCAN-D4": 7.51, "B2GP-PLYP-D3(BJ)": 8.17}, {"member": "Zr(NHMe)(NMe2)3 (X = NHMe, methylamido)", "ωB97M-V": 7.46, "PBE0-D3(BJ)": 7.03, "r²SCAN-D4": 6.75, "B2GP-PLYP-D3(BJ)": 7.4}, {"member": "Zr(NMe2)4 (X = NMe2, dimethylamido)", "ωB97M-V": 7.52, "PBE0-D3(BJ)": 7.03, "r²SCAN-D4": 6.68, "B2GP-PLYP-D3(BJ)": 7.3}, {"member": "Zr(NMe2)3(OSiH3) (X = OSiH3, siloxo)", "ωB97M-V": 7.96, "PBE0-D3(BJ)": 7.54, "r²SCAN-D4": 7.23, "B2GP-PLYP-D3(BJ)": 7.92}, {"member": "Zr(NMe2)3(SMe) (X = SMe, methanethiolato)", "ωB97M-V": 7.85, "PBE0-D3(BJ)": 7.38, "r²SCAN-D4": 7.1, "B2GP-PLYP-D3(BJ)": 7.81}, {"member": "Zr(NMe2)3(O2CH) (X = O2CH, formato)", "ωB97M-V": 7.75, "PBE0-D3(BJ)": 7.49, "r²SCAN-D4": 7.23, "B2GP-PLYP-D3(BJ)": 7.74}], "agreement": {"margin": 0.05, "all methods": {"on_each_member's_sign": {"agree": 10, "disagree": 0}, "on_each_pair's_order": {"agree": 32, "disagree": 4, "too_close_to_tell": 9}}, "PBE0-D3(BJ) against ωB97M-V": {"on_each_member's_sign": {"agree": 10, "disagree": 0}, "on_each_pair's_order": {"agree": 37, "disagree": 2, "too_close_to_tell": 6}, "mean_difference": -0.422, "mean_absolute_difference_as_percent_of_the_mean_size": 5.4, "mean_absolute_difference_in_changes_between_members_as_percent_of_their_mean_size": 22.9}, "r²SCAN-D4 against ωB97M-V": {"on_each_member's_sign": {"agree": 10, "disagree": 0}, "on_each_pair's_order": {"agree": 35, "disagree": 3, "too_close_to_tell": 7}, "mean_difference": -0.727, "mean_absolute_difference_as_percent_of_the_mean_size": 9.3, "mean_absolute_difference_in_changes_between_members_as_percent_of_their_mean_size": 33.4}, "B2GP-PLYP-D3(BJ) against ωB97M-V": {"on_each_member's_sign": {"agree": 10, "disagree": 0}, "on_each_pair's_order": {"agree": 36, "disagree": 2, "too_close_to_tell": 7}, "mean_difference": -0.089, "mean_absolute_difference_as_percent_of_the_mean_size": 1.1, "mean_absolute_difference_in_changes_between_members_as_percent_of_their_mean_size": 24.9}}}, {"quantity": "the adiabatic ionisation energy, in eV", "methods_and_checks": ["Single points in PySCF, in a triple-zeta basis with diffuse functions (quadruple zeta for CCSD(T)), on ωB97X-D3(BJ) structures, with a shared spin–orbit shift and, unless the value is vertical, zero-point energy. A member may never have been made. Each ion has the lowest form that any start reached. Other isomers weren't searched for, and may lie lower. The check that follows covers only the members that are marked as within it. On 23 measured adiabatic ionisation energies of transition metals' compounds (small oxides, carbonyls, Cp compounds and three monofluorides), ωB97M-V is off by a mean of 0.22 eV (2.9%), which passes the limit of 5% that was set beforehand, as do its trends."], "members": [{"member": "ZrCp(NMe2)3 (X = Cp)", "ωB97M-V": 6.67, "PBE0-D3(BJ)": 6.48, "r²SCAN-D4": 6.37, "B2GP-PLYP-D3(BJ)": 6.62}, {"member": "Zr(vinyl)(NMe2)3 (X = vinyl, vinyl)", "note": "Zr(vinyl)(NMe2)3⁺ has 1 new Zr–C contact at a bonding distance (2.52 Å) and 1 new Zr–H contact at a bonding distance (2.24 Å). So this value isn't comparable with an intact ion's.", "ωB97M-V": 6.96, "PBE0-D3(BJ)": 6.79, "r²SCAN-D4": 6.67, "B2GP-PLYP-D3(BJ)": 6.95}, {"member": "Zr(SiH3)(NMe2)3 (X = SiH3, silyl)", "ωB97M-V": 7.29, "PBE0-D3(BJ)": 7.04, "r²SCAN-D4": 6.93, "B2GP-PLYP-D3(BJ)": 7.1}, {"member": "Zr(GeH3)(NMe2)3 (X = GeH3, germyl)", "ωB97M-V": 7.38, "PBE0-D3(BJ)": 7.12, "r²SCAN-D4": 7.03, "B2GP-PLYP-D3(BJ)": 7.2}, {"member": "Zr(NCO)(NMe2)3 (X = NCO, isocyanato)", "ωB97M-V": 7.35, "PBE0-D3(BJ)": 7.11, "r²SCAN-D4": 6.99, "B2GP-PLYP-D3(BJ)": 7.3}, {"member": "Zr(NHMe)(NMe2)3 (X = NHMe, methylamido)", "ωB97M-V": 6.8, "PBE0-D3(BJ)": 6.61, "r²SCAN-D4": 6.47, "B2GP-PLYP-D3(BJ)": 6.75}, {"member": "Zr(NMe2)4 (X = NMe2, dimethylamido)", "ωB97M-V": 6.79, "PBE0-D3(BJ)": 6.61, "r²SCAN-D4": 6.46, "B2GP-PLYP-D3(BJ)": 6.74}, {"member": "Zr(NMe2)3(OSiH3) (X = OSiH3, siloxo)", "ωB97M-V": 7.08, "PBE0-D3(BJ)": 6.87, "r²SCAN-D4": 6.75, "B2GP-PLYP-D3(BJ)": 7.02}, {"member": "Zr(NMe2)3(SMe) (X = SMe, methanethiolato)", "ωB97M-V": 7.13, "PBE0-D3(BJ)": 6.93, "r²SCAN-D4": 6.79, "B2GP-PLYP-D3(BJ)": 7.08}, {"member": "Zr(NMe2)3(O2CH) (X = O2CH, formato)", "ωB97M-V": 6.87, "PBE0-D3(BJ)": 6.68, "r²SCAN-D4": 6.59, "B2GP-PLYP-D3(BJ)": 6.85}], "agreement": {"margin": 0.05, "all methods": {"on_each_member's_sign": {"agree": 10, "disagree": 0}, "on_each_pair's_order": {"agree": 41, "disagree": 0, "too_close_to_tell": 4}}, "PBE0-D3(BJ) against ωB97M-V": {"on_each_member's_sign": {"agree": 10, "disagree": 0}, "on_each_pair's_order": {"agree": 42, "disagree": 0, "too_close_to_tell": 3}, "mean_difference": -0.208, "mean_absolute_difference_as_percent_of_the_mean_size": 3.0, "mean_absolute_difference_in_changes_between_members_as_percent_of_their_mean_size": 11.9}, "r²SCAN-D4 against ωB97M-V": {"on_each_member's_sign": {"agree": 10, "disagree": 0}, "on_each_pair's_order": {"agree": 42, "disagree": 0, "too_close_to_tell": 3}, "mean_difference": -0.327, "mean_absolute_difference_as_percent_of_the_mean_size": 4.7, "mean_absolute_difference_in_changes_between_members_as_percent_of_their_mean_size": 10.9}, "B2GP-PLYP-D3(BJ) against ωB97M-V": {"on_each_member's_sign": {"agree": 10, "disagree": 0}, "on_each_pair's_order": {"agree": 41, "disagree": 0, "too_close_to_tell": 4}, "mean_difference": -0.071, "mean_absolute_difference_as_percent_of_the_mean_size": 1.0, "mean_absolute_difference_in_changes_between_members_as_percent_of_their_mean_size": 20.4}}}, {"quantity": "the adiabatic electron affinity, in eV", "methods_and_checks": ["Single points in PySCF, in a triple-zeta basis with diffuse functions (quadruple zeta for CCSD(T)), on ωB97X-D3(BJ) structures, with a shared spin–orbit shift and, unless the value is vertical, zero-point energy. A member may never have been made. Each ion has the lowest form that any start reached. Other isomers weren't searched for, and may lie lower. The check that follows covers only the members that are marked as within it. On 36 measured adiabatic electron affinities of transition metals' compounds (mostly oxides and carbonyls, with only two halides), ωB97M-V is off by a mean of 0.20 eV (9.8%), which passes the limit of 12% that was set beforehand, as do its trends."], "members": [{"member": "ZrCp(NMe2)3 (X = Cp)", "note": "In ωB97M-V the anion lies above the neutral and a free electron, so it's at best metastable.", "ωB97M-V": -0.18, "PBE0-D3(BJ)": -0.15, "r²SCAN-D4": -0.12, "B2GP-PLYP-D3(BJ)": -0.33}, {"member": "Zr(vinyl)(NMe2)3 (X = vinyl, vinyl)", "note": "In ωB97M-V the anion lies above the neutral and a free electron, so it's at best metastable.", "ωB97M-V": -0.13, "PBE0-D3(BJ)": -0.01, "r²SCAN-D4": 0.06, "B2GP-PLYP-D3(BJ)": -0.23}, {"member": "Zr(SiH3)(NMe2)3 (X = SiH3, silyl)", "ωB97M-V": 0.18, "PBE0-D3(BJ)": 0.15, "r²SCAN-D4": 0.16, "B2GP-PLYP-D3(BJ)": -0.03}, {"member": "Zr(GeH3)(NMe2)3 (X = GeH3, germyl)", "ωB97M-V": 0.21, "PBE0-D3(BJ)": 0.16, "r²SCAN-D4": 0.16, "B2GP-PLYP-D3(BJ)": -0.01}, {"member": "Zr(NCO)(NMe2)3 (X = NCO, isocyanato)", "ωB97M-V": 0.04, "PBE0-D3(BJ)": 0.05, "r²SCAN-D4": 0.05, "B2GP-PLYP-D3(BJ)": -0.11}, {"member": "Zr(NHMe)(NMe2)3 (X = NHMe, methylamido)", "note": "In ωB97M-V the anion lies above the neutral and a free electron, so it's at best metastable.", "ωB97M-V": -0.43, "PBE0-D3(BJ)": -0.4, "r²SCAN-D4": -0.3, "B2GP-PLYP-D3(BJ)": -0.51}, {"member": "Zr(NMe2)4 (X = NMe2, dimethylamido)", "note": "In ωB97M-V the anion lies above the neutral and a free electron, so it's at best metastable.", "ωB97M-V": -0.39, "PBE0-D3(BJ)": -0.37, "r²SCAN-D4": -0.34, "B2GP-PLYP-D3(BJ)": -0.56}, {"member": "Zr(NMe2)3(OSiH3) (X = OSiH3, siloxo)", "note": "In ωB97M-V the anion lies above the neutral and a free electron, so it's at best metastable.", "ωB97M-V": -0.31, "PBE0-D3(BJ)": -0.27, "r²SCAN-D4": -0.22, "B2GP-PLYP-D3(BJ)": -0.44}, {"member": "Zr(NMe2)3(SMe) (X = SMe, methanethiolato)", "ωB97M-V": 0.03, "PBE0-D3(BJ)": 0.03, "r²SCAN-D4": 0.03, "B2GP-PLYP-D3(BJ)": -0.15}, {"member": "Zr(NMe2)3(O2CH) (X = O2CH, formato)", "note": "In ωB97M-V the anion lies above the neutral and a free electron, so it's at best metastable.", "ωB97M-V": -0.16, "PBE0-D3(BJ)": -0.17, "r²SCAN-D4": -0.14, "B2GP-PLYP-D3(BJ)": -0.36}], "agreement": {"margin": 0.05, "all methods": {"on_each_member's_sign": {"agree": 5, "disagree": 1, "too_close_to_tell": 4}, "on_each_pair's_order": {"agree": 37, "disagree": 0, "too_close_to_tell": 8}}, "PBE0-D3(BJ) against ωB97M-V": {"on_each_member's_sign": {"agree": 7, "disagree": 0, "too_close_to_tell": 3}, "on_each_pair's_order": {"agree": 38, "disagree": 0, "too_close_to_tell": 7}, "mean_difference": 0.016, "mean_absolute_difference_as_percent_of_the_mean_size": 16.5, "mean_absolute_difference_in_changes_between_members_as_percent_of_their_mean_size": 19.1}, "r²SCAN-D4 against ωB97M-V": {"on_each_member's_sign": {"agree": 7, "disagree": 1, "too_close_to_tell": 2}, "on_each_pair's_order": {"agree": 37, "disagree": 0, "too_close_to_tell": 8}, "mean_difference": 0.048, "mean_absolute_difference_as_percent_of_the_mean_size": 30.1, "mean_absolute_difference_in_changes_between_members_as_percent_of_their_mean_size": 31.6}, "B2GP-PLYP-D3(BJ) against ωB97M-V": {"on_each_member's_sign": {"agree": 6, "disagree": 0, "too_close_to_tell": 4}, "on_each_pair's_order": {"agree": 39, "disagree": 0, "too_close_to_tell": 6}, "mean_difference": -0.159, "mean_absolute_difference_as_percent_of_the_mean_size": 77.2, "mean_absolute_difference_in_changes_between_members_as_percent_of_their_mean_size": 20.5}}}, {"quantity": "the peak of the total cross section for ionisation by electrons, in Å²", "methods_and_checks": ["The binary-encounter-Bethe (BEB) model, on PySCF's Hartree–Fock orbitals with its threshold moved to DFT's ionisation energy, or on G₀W₀'s levels from ωB97X-D3(BJ). Both have core potentials beyond Ne. On 1 measured peak cross section of a transition metal's compound, BEB on Hartree–Fock's levels is off by 0.30 Å² (2.0%), but that is too few to judge."], "members": [{"member": "ZrCp(NMe2)3 (X = Cp)", "BEB on Hartree–Fock's levels": 38.4, "BEB on G₀W₀'s levels": 44.6}, {"member": "Zr(vinyl)(NMe2)3 (X = vinyl, vinyl)", "BEB on Hartree–Fock's levels": 33.0, "BEB on G₀W₀'s levels": 37.5}, {"member": "Zr(SiH3)(NMe2)3 (X = SiH3, silyl)", "BEB on Hartree–Fock's levels": 31.7, "BEB on G₀W₀'s levels": 36.6}, {"member": "Zr(GeH3)(NMe2)3 (X = GeH3, germyl)", "BEB on Hartree–Fock's levels": 31.8, "BEB on G₀W₀'s levels": 36.7}, {"member": "Zr(NCO)(NMe2)3 (X = NCO, isocyanato)", "BEB on Hartree–Fock's levels": 31.5, "BEB on G₀W₀'s levels": 35.5}, {"member": "Zr(NHMe)(NMe2)3 (X = NHMe, methylamido)", "BEB on Hartree–Fock's levels": 32.9, "BEB on G₀W₀'s levels": 38.3}, {"member": "Zr(NMe2)4 (X = NMe2, dimethylamido)", "BEB on Hartree–Fock's levels": 35.9, "BEB on G₀W₀'s levels": 41.2}, {"member": "Zr(NMe2)3(OSiH3) (X = OSiH3, siloxo)", "BEB on Hartree–Fock's levels": 32.7, "BEB on G₀W₀'s levels": 37.3}, {"member": "Zr(NMe2)3(SMe) (X = SMe, methanethiolato)", "BEB on Hartree–Fock's levels": 33.9, "BEB on G₀W₀'s levels": 39.4}, {"member": "Zr(NMe2)3(O2CH) (X = O2CH, formato)", "BEB on Hartree–Fock's levels": 31.4, "BEB on G₀W₀'s levels": 36.5}], "agreement": {"BEB on G₀W₀'s levels against BEB on Hartree–Fock's levels": {"on_each_member's_sign": {"agree": 10, "disagree": 0}, "on_each_pair's_order": {"agree": 43, "disagree": 2}, "mean_difference": 5.04, "mean_absolute_difference_as_percent_of_the_mean_size": 15.1, "mean_absolute_difference_in_changes_between_members_as_percent_of_their_mean_size": 29.7}}}, {"quantity": "the mean static electronic polarisability, in Å³", "methods_and_checks": ["ωB97M-V without its VV10 term, in PySCF, with all electrons in x2c-TZVPPall and diffuse functions. The polarisability is the electronic part alone, from the dipole in small static fields. The check that follows covers only the members that are marked as within it. On 16 measured polarisabilities (of hydrides, halides, three metallocenes and OsO4), ωB97M-V is off by a mean of 0.31 Å³ (3.6%), which passes the limit of 6% that was set beforehand, as do its trends."], "members": [{"member": "ZrCp(NMe2)3 (X = Cp)", "ωB97M-V": 29.7}, {"member": "Zr(vinyl)(NMe2)3 (X = vinyl, vinyl)", "ωB97M-V": 26.3}, {"member": "Zr(SiH3)(NMe2)3 (X = SiH3, silyl)", "ωB97M-V": 27.8}, {"member": "Zr(GeH3)(NMe2)3 (X = GeH3, germyl)", "ωB97M-V": 28.3}, {"member": "Zr(NCO)(NMe2)3 (X = NCO, isocyanato)", "ωB97M-V": 25.7}, {"member": "Zr(NHMe)(NMe2)3 (X = NHMe, methylamido)", "ωB97M-V": 25.8}, {"member": "Zr(NMe2)4 (X = NMe2, dimethylamido)", "ωB97M-V": 27.8}, {"member": "Zr(NMe2)3(OSiH3) (X = OSiH3, siloxo)", "ωB97M-V": 26.7}, {"member": "Zr(NMe2)3(SMe) (X = SMe, methanethiolato)", "ωB97M-V": 27.6}, {"member": "Zr(NMe2)3(O2CH) (X = O2CH, formato)", "ωB97M-V": 24.6}]}]}